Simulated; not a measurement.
{"formula": "Bi2Po2S", "space_group": "R-3m", "property": "spin–orbit splittings at the band edges", "method": {"name": "r²SCAN with spin–orbit coupling", "program": "dft", "known_error": "In our tests on 11 semiconductors with no atom heavier than tellurium, r²SCAN's split-off energies were typically 5% under the measured ones (in Carrier and Wei, arXiv:cond-mat/0403409), while its gaps are usually too narrow, and its spin splittings have had only one test against measurement (Sakano et al., arXiv:1205.3005)."}, "notes": ["The bands, and so the gap, were made self-consistent with spin–orbit coupling, with no atom moved.", "The remaining notes are on the crystal's structure and ground state.", "Nearly all the compounds of Po from which the hull is built are copies of like elements' compounds, so a missing competing phase is likelier than usual.", "Without spin–orbit coupling, the gap in r²SCAN+rVV10 of a compound of Pb, Bi or Po can be far wider than the real one, as it is in PbTe and Bi₂Te₃.", "With spin–orbit coupling a gap in r²SCAN+rVV10 is usually too narrow, so it needn't be nearer the real one than the gap without."], "structure": {"cell": {"a": 4.32, "c": 30.636}, "sites": [["Bi", "6c", 0, 0, 0.3886], ["Po", "6c", 0, 0, 0.2174], ["S", "3a", 0, 0, 0]], "relaxed_in": "r²SCAN+rVV10", "starting_structure": "a guess, made by putting other elements into another crystal's structure, with its cell estimated from like compounds, by learned potentials and a fit to DFT's volumes"}, "values": {"r²SCAN_gap_without_the_coupling_eV": 0.23, "r²SCAN_gap_with_the_coupling_eV": 0.0}, "ground_state": {"method": "r²SCAN+rVV10", "program": "dft", "energy_above_hull_meV_per_atom": 0, "magnetic_order": "none"}, "notes_on_the_results": {"notes": ["With the coupling any gap is under 0.05 eV in this functional, so there are no band edges to tell of.", "The remaining notes are on the crystal's structure and ground state.", "Spin–orbit coupling takes the ground state's density of states at the Fermi level from 0.00 to 0.03 per eV per atom."]}, "run_times": {"this_property": ["r²SCAN single point, 2 runs (5 atoms): 9 s (64 k-points) and 15 s (338 k-points) on 4 vCPUs (Intel Xeon).", "r²SCAN single point with band energies, 3 runs (5 atoms, 147 k-points): from 8 s (bands at 3 k-points) to 29 s (bands at 88 k-points) on 4 vCPUs (Intel Xeon), summing to 46 s.", "r²SCAN+SOC single point with band energies (5 atoms, 100 k-points, with a search for the band edges over many further k-points): 78 s on 16 vCPUs (AMD EPYC).", "Together these used 25 vCPU-minutes."]}}